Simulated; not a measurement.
{"formula": "Sc5Mg2Ni2Cu", "space_group": "P4/mbm", "property": "Bader charges", "method": {"name": "r²SCAN, with Bader's analysis of an all-electron density by linearised augmented plane waves (LAPW), on the structure that was relaxed by PAW", "program": "The DFT code, after a first analysis in the DFT code", "known_error": "LAPW is used since a first analysis by PAW showed a very flat density between the atoms. There a small change of the density can create, remove or multiply the electrons outside the atoms, and the DFT code warns that even a small error or strain can change an atom's charge by over 1 e. We give no figure for LAPW's own error, and these values are for one functional, one volume and one k-mesh, and for its default basis. A larger basis can still change or remove a faint maximum."}, "notes": ["A Bader charge is not an oxidation state: in a salt it's usually smaller, and in an alloy it also counts how the atoms share the space.", "Our own script averages the atoms' charges, and gives any maximum of the density on a bond between two like atoms of a non-metal or metalloid to those atoms.", "Electrons between the atoms, as in an electride, count as an atom's unless the density has a maximum there."], "structure": {"cell": {"a": 10.918, "c": 3.266}, "sites": [["Sc", "2c", 0, 0.5, 0.5], ["Sc", "8j", 0.0682, 0.2, 0.5], ["Mg", "4g", 0.1757, 0.6757, 0], ["Ni", "4g", 0.3686, 0.8686, 0], ["Cu", "2a", 0, 0, 0]], "relaxed_in": "r²SCAN", "starting_structure": "a calculated one from the Alexandria database"}, "values": {"mean_charges_e": {"Sc": 1.31, "Mg": 0.62, "Ni": -2.79, "Cu": -2.18}, "mean_basin_volumes_Å3": {"Sc": 13.7, "Mg": 15.7, "Ni": 32.2, "Cu": 30.3}}, "ground_state": {"method": "r²SCAN", "program": "dft", "energy_above_hull_meV_per_atom": 15, "magnetic_order": "none"}, "notes_on_the_results": {"notes": ["LAPW finds no maxima of the density that belong to no atom, but a small change of the density could create some.", "A run by PAW on the same build, with a cutoff of 700 eV, has no electrons outside the atoms, and the same charges within 0.01 e."]}, "run_times": {"this_property": ["r²SCAN single point with Bader charges (20 atoms, 256 k-points): 33 s on 16 vCPUs (AMD EPYC).", "r²SCAN all-electron LAPW single point with Bader charges (20 atoms, 256 k-points): 5.7 min on 4 vCPUs (Intel Xeon).", "r²SCAN single point with Bader charges (20 atoms, 256 k-points, 700 eV cutoff): 73 s on 4 vCPUs (Intel Xeon).", "Together these used 37 vCPU-minutes."]}}